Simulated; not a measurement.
{"subject": "A step of wet etching: the Si–N bond of Si(NH₂)₃–NH₂, attacked in water by F⁻, with 1 further water molecule", "context": "The cluster is a free molecule that stands for one site of silicon nitride, with no lattice to hold it. The etchant is met in ammonium fluoride and buffered HF. Clusters and etchants are crossed systematically, so this needn't be a workable etch, and one step's rate isn't a film's etch rate.", "cluster_smiles": "N[Si:1](N)(N)[NH2:2]", "etchant_smiles": "[F-:3]", "numbered_atoms": "1 is the centre, 2 leaves it, and 3 or an atom like it attacks. Protons on N, O, S and halogens are free to move, so the names are of the starting forms.", "total_charge": -1, "method": {"search": "A learned potential (OrbMol-v2), with a correction for the solvent that we fitted to DFT, searched at random for the complexes, intermediates and saddles, with protons passing directly or by way of the other molecules. It kept only paths on which the named etchant breaks the named bond, though a water may bind the centre too, and which leave the cluster's other bonds whole. So an attack by another of the molecules, on another bond or on a capping group may be faster. Most of that search ran on a quicker network that we taught to copy the potential, which then refined the lowest. All structures are closed shells, so no path by way of radicals, or of the solid's own electrons and holes, was searched.", "structures_and_vibrations": "B3LYP-D4 in PySCF, in a C-PCM continuum of water with SMD's radii (but at least 2 Å for metals), then converged the lowest candidates, followed each saddle downhill to both its ends by relaxations in short steps, and gave the vibrations, by differences of its forces. Its basis is def2-SVP on H to F, and def2-TZVP on heavier atoms without the main groups' f functions, with diffuse functions on N, chalcogens and halogens. Every structure, vibration and energy here is from DFT or beyond. ", "energies": "Final energies are single points by PySCF, in the def2-TZVPD basis with density fitting, in SMD's continuum of water at 25 °C, with SMD18's radii for Br and I and at least 2 Å for each metal. Elements past Kr have def2's scalar-relativistic core potentials, and there is no other relativity, no spin–orbit coupling and no counterpoise correction. The second continuum is C-PCM, with 1.2 times the van der Waals radii (1.32 Å for H, and at least 2.4 Å for metals) and no surface tensions. The values in a vacuum are on the same structures. There most ions with two or more negative charges don't bind their last electrons, which only the basis holds in. CCSD(T) is a composite estimate of its basis limit in a vacuum, with ωB97M-V's solvation energy added: Hartree–Fock in quadruple zeta, MP2's correlation extrapolated from triple and quadruple zeta (both by PySCF), and Psi4's DLPNO-CCSD(T) less its local MP2 in triple zeta, with its normal cut-offs, but for a tight one on pairs and looser ones on triples. The bases are jun-cc-pV(n+d)Z for H, B to F and Al to Cl, cc-pwCVnZ for the d block, and aug-cc-pwCVnZ less its highest diffuse shell for the heavier p block, with core potentials from Cu on. The d block's outer cores and the heavier p block's d shells are correlated, and other cores are frozen. On 14 small reactions of ours, the local approximation was 0.014 eV (0.6% of their mean size) from canonical CCSD(T) on average, and at most 0.04 eV (3%), and bound every complex a little too weakly.", "charges_and_bond_orders": "Charges, Wiberg's bond orders (both in intrinsic atomic orbitals) and frontier levels are ωB97M-V's in SMD. Atoms are numbered by their lines in that point's own structure, and angles are in degrees.", "free_energies": "A free energy adds to each method's energy the zero-point and thermal terms of a rigid rotor and harmonic oscillator, with Grimme's free-rotor entropy for soft modes, at 1 mol/L. Each state is the lowest arrangement that was found for it, with no symmetry number or entropy of conformers, so values are for one bond. Changes of conformer and of hydrogen bonds, the moves of protons away from an intermediate's centre or within the reactants' and products' complexes, and a metal's uptake of water are all taken to be fast.", "barriers_and_rates": "The barrier is the largest rise in free energy along the path, from the separate reactants, their complex, or any intermediate that is reached before that rise's top. B3LYP-D4, with estimated thermal terms, judges which minima off the path are so reached. But where such a minimum seemed deep enough to raise the barrier, and its way in lay within about 30 kJ/mol of that top, ωB97M-V at 25 °C settles it for all methods. Every method's barrier is along the path that is lowest by ωB97M-V, which needn't be its own lowest. Rates are Eyring's, with no tunnelling or recrossing. The continuum is that of pure water at 25 °C at every temperature, which is a rough stand-in for a hot or concentrated bath, and its own entropy is counted in the energy. Bringing molecules together costs a gas's entropy here, so a barrier from the separate reactants probably grows too fast with temperature, by roughly 15 kJ/mol in 100 K, and these rates give no reliable activation energy."}, "known_errors": "These calculations missed their check against measurements, in every method. On 31 measured rates of molecules in water, ωB97M-V's barriers are 13 kJ/mol (17%) off on average, which is over a hundredfold in rate. It orders 49 of 53 clearly different pairs of molecules' rates rightly, but its differences are about as far off as the measured ones are large. Against 19 etch rates of Si, Ge and their compounds, each taken as one site's barrier, it's 27 kJ/mol (30%) off, and orders only 16 of 21 clear pairs rightly, so it doesn't predict selectivities. Its 22 activation energies are 30 kJ/mol (51%) too low on average. No molecule tested an oxidation, fluoride's attack on Si, or any bond of Si or Ge but Si–O, and nothing tested HfO₂, ZrO₂, a low-k film or any III–V compound but AlN. For Si–N bonds, ωB97M-V's barriers are 38 kJ/mol (40%) too low on average against six etch rates of silicon nitride, and they wrongly make it faster than silica in dilute HF. The continuum alone hydrates a small ion too weakly, so with few waters the separate reactants lie too high, by tens of kJ/mol where there are none, and the levels above them are too low. The barrier can still be much higher, with so little water to carry a proton or hydrate the group that leaves. In our own tests, three new searches in place of the one, with an earlier and less thorough way of following them up, moved 102 barriers by 4 kJ/mol (6%) on average, 13 of them by over 10, and by at most 26. Converging and vibrating the structures again in a triple-zeta basis on every atom moved 21 smaller cases' barriers by 1.2 kJ/mol (1.4%) on average, and by at most 4. The forces leave out the grid's response. Adding it, on a finer grid, moved 34 structures' free energies by 0.3 kJ/mol on average (0.4% of a typical barrier), and by at most 3.", "separate_reactants": {"about": "The zero of every level is the cluster alone at 1 mol/L, and the etchant together with its waters at 1 mol/L, each in the continuum.", "cluster": {"centre": "Si2", "centre's_charge": 1.73, "centre's_neighbours": [{"atoms": "Si2–N5", "group": "NH₂, which leaves", "length_ang": 1.724, "bond_order": 0.8, "charge": -1.06, "hydrogen_bonds_accepted": 0}, {"atoms": "Si2–N1", "group": "NH₂", "length_ang": 1.724, "bond_order": 0.8, "charge": -1.06, "hydrogen_bonds_accepted": 0, "angle_from_the_leaving_atom": 103}, {"atoms": "Si2–N3", "group": "NH₂", "length_ang": 1.724, "bond_order": 0.8, "charge": -1.06, "hydrogen_bonds_accepted": 0, "angle_from_the_leaving_atom": 103}, {"atoms": "Si2–N4", "group": "NH₂", "length_ang": 1.724, "bond_order": 0.8, "charge": -1.06, "hydrogen_bonds_accepted": 0, "angle_from_the_leaving_atom": 123}], "highest_filled_eV": -9.204, "lowest_empty_eV": 0.841}, "etchant_with_its_waters": {"molecules": "F⁻ + H₂O", "highest_filled_eV": -10.599}}, "mechanism": "associative: the centre takes a new group, and the bond breaks afterwards", "lowest_path_found": [{"point": "the reactants' complex", "molecules": "SiH₈N₄ + F⁻ + H₂O", "free_energy_at_25_C_kJ_per_mol": {"ωB97M-V": 19.3, "PBE0-D3(BJ)": 16.5, "r²SCAN-D4": 14.1, "LC-ωPBE-D3(BJ)": 22.2, "CCSD(T)": 19.3, "ωB97M-V in C-PCM": 22.3}, "energy_without_thermal_terms_by_ωB97M-V_kJ_per_mol": -28.7, "centre": "Si2", "centre's_charge": 1.73, "centre's_neighbours": [{"atoms": "Si2–N5", "group": "NH₂, which leaves", "length_ang": 1.715, "bond_order": 0.82, "charge": -1.08, "hydrogen_bonds_accepted": 0}, {"atoms": "Si2–N1", "group": "NH₂", "length_ang": 1.726, "bond_order": 0.79, "charge": -1.06, "hydrogen_bonds_accepted": 0, "angle_from_the_leaving_atom": 123}, {"atoms": "Si2–N3", "group": "NH₂", "length_ang": 1.722, "bond_order": 0.81, "charge": -1.05, "hydrogen_bonds_accepted": 0, "angle_from_the_leaving_atom": 104}, {"atoms": "Si2–N4", "group": "NH₂", "length_ang": 1.741, "bond_order": 0.75, "charge": -1.03, "hydrogen_bonds_accepted": 1, "angle_from_the_leaving_atom": 104}]}, {"point": "saddle 1", "what": "Between the two ends of its descents, Si2–F6 forms.", "unstable_mode_per_cm": "152i", "that_mode_mostly_changes": ["Si2–F6"], "free_energy_at_25_C_kJ_per_mol": {"ωB97M-V": 46.5, "PBE0-D3(BJ)": 54.8, "r²SCAN-D4": 45.4, "LC-ωPBE-D3(BJ)": 57.5, "CCSD(T)": 46.8, "ωB97M-V in C-PCM": 46.4}, "energy_without_thermal_terms_by_ωB97M-V_kJ_per_mol": 2.2, "centre": "Si2", "centre's_charge": 1.72, "centre's_neighbours": [{"atoms": "Si2–N5", "group": "NH₂, which leaves", "length_ang": 1.746, "bond_order": 0.76, "charge": -1.06, "hydrogen_bonds_accepted": 0}, {"atoms": "Si2–N1", "group": "NH₂", "length_ang": 1.745, "bond_order": 0.76, "charge": -1.06, "hydrogen_bonds_accepted": 0, "angle_from_the_leaving_atom": 114}, {"atoms": "Si2–N3", "group": "NH₂", "length_ang": 1.747, "bond_order": 0.76, "charge": -1.06, "hydrogen_bonds_accepted": 0, "angle_from_the_leaving_atom": 116}, {"atoms": "Si2–N4", "group": "NH₂", "length_ang": 1.778, "bond_order": 0.71, "charge": -1.07, "hydrogen_bonds_accepted": 0, "angle_from_the_leaving_atom": 103}, {"atoms": "Si2–F6", "group": "F", "length_ang": 2.246, "bond_order": 0.19, "charge": -0.73, "hydrogen_bonds_accepted": 1, "angle_from_the_leaving_atom": 80}]}, {"point": "intermediate 1", "what": "an adduct", "molecules": "SiH₈N₄F⁻ + H₂O", "free_energy_at_25_C_kJ_per_mol": {"ωB97M-V": 27.6, "PBE0-D3(BJ)": 30.9, "r²SCAN-D4": 21.6, "LC-ωPBE-D3(BJ)": 36.3, "CCSD(T)": 23.1, "ωB97M-V in C-PCM": 27.9}, "energy_without_thermal_terms_by_ωB97M-V_kJ_per_mol": -20.9, "centre": "Si2", "centre's_charge": 1.73, "centre's_neighbours": [{"atoms": "Si2–N5", "group": "NH₂, which leaves", "length_ang": 1.868, "bond_order": 0.57, "charge": -1.0, "hydrogen_bonds_accepted": 1}, {"atoms": "Si2–N1", "group": "NH₂", "length_ang": 1.762, "bond_order": 0.74, "charge": -1.06, "hydrogen_bonds_accepted": 0, "angle_from_the_leaving_atom": 91}, {"atoms": "Si2–N3", "group": "NH₂", "length_ang": 1.764, "bond_order": 0.74, "charge": -1.06, "hydrogen_bonds_accepted": 0, "angle_from_the_leaving_atom": 94}, {"atoms": "Si2–N4", "group": "NH₂", "length_ang": 1.763, "bond_order": 0.73, "charge": -1.06, "hydrogen_bonds_accepted": 0, "angle_from_the_leaving_atom": 91}, {"atoms": "Si2–F6", "group": "F", "length_ang": 1.806, "bond_order": 0.41, "charge": -0.7, "hydrogen_bonds_accepted": 0, "angle_from_the_leaving_atom": 178}]}, {"point": "saddle 2", "what": "Between the two ends of its descents, H14 moves from O7 to N5.", "unstable_mode_per_cm": "1046i", "that_mode_mostly_changes": ["N5–H14", "O7–H14"], "free_energy_at_25_C_kJ_per_mol": {"ωB97M-V": 30.3, "PBE0-D3(BJ)": 29.4, "r²SCAN-D4": 17.6, "LC-ωPBE-D3(BJ)": 35.4, "CCSD(T)": 28.0, "ωB97M-V in C-PCM": 37.7}, "energy_without_thermal_terms_by_ωB97M-V_kJ_per_mol": -11.3, "centre": "Si2", "centre's_charge": 1.74, "centre's_neighbours": [{"atoms": "Si2–N5", "group": "NH₂, which leaves", "length_ang": 1.912, "bond_order": 0.5, "charge": -0.89, "hydrogen_bonds_accepted": 1}, {"atoms": "Si2–N1", "group": "NH₂", "length_ang": 1.757, "bond_order": 0.74, "charge": -1.06, "hydrogen_bonds_accepted": 0, "angle_from_the_leaving_atom": 90}, {"atoms": "Si2–N3", "group": "NH₂", "length_ang": 1.756, "bond_order": 0.75, "charge": -1.06, "hydrogen_bonds_accepted": 0, "angle_from_the_leaving_atom": 92}, {"atoms": "Si2–N4", "group": "NH₂", "length_ang": 1.757, "bond_order": 0.74, "charge": -1.06, "hydrogen_bonds_accepted": 0, "angle_from_the_leaving_atom": 90}, {"atoms": "Si2–F6", "group": "F", "length_ang": 1.774, "bond_order": 0.43, "charge": -0.69, "hydrogen_bonds_accepted": 0, "angle_from_the_leaving_atom": 179}], "other_changing_bonds": [{"atoms": "N5–H14", "length_ang": 1.288, "bond_order": 0.46}, {"atoms": "O7–H14", "length_ang": 1.23, "bond_order": 0.42}]}, {"point": "intermediate 2", "what": "an adduct", "molecules": "SiH₉N₄F + OH⁻", "free_energy_at_25_C_kJ_per_mol": {"ωB97M-V": 27.2, "PBE0-D3(BJ)": 31.0, "r²SCAN-D4": 21.2, "LC-ωPBE-D3(BJ)": 33.9, "CCSD(T)": 24.3, "ωB97M-V in C-PCM": 45.4}, "energy_without_thermal_terms_by_ωB97M-V_kJ_per_mol": -21.7, "centre": "Si2", "centre's_charge": 1.75, "centre's_neighbours": [{"atoms": "Si2–N5", "group": "NH₃, which leaves", "length_ang": 1.982, "bond_order": 0.43, "charge": -0.81, "hydrogen_bonds_accepted": 0}, {"atoms": "Si2–N1", "group": "NH₂", "length_ang": 1.747, "bond_order": 0.76, "charge": -1.06, "hydrogen_bonds_accepted": 0, "angle_from_the_leaving_atom": 89}, {"atoms": "Si2–N3", "group": "NH₂", "length_ang": 1.749, "bond_order": 0.75, "charge": -1.06, "hydrogen_bonds_accepted": 0, "angle_from_the_leaving_atom": 89}, {"atoms": "Si2–N4", "group": "NH₂", "length_ang": 1.75, "bond_order": 0.75, "charge": -1.06, "hydrogen_bonds_accepted": 0, "angle_from_the_leaving_atom": 89}, {"atoms": "Si2–F6", "group": "F", "length_ang": 1.74, "bond_order": 0.46, "charge": -0.68, "hydrogen_bonds_accepted": 0, "angle_from_the_leaving_atom": 180}]}, {"point": "saddle 3", "what": "Between the two ends of its descents, Si2–N5 breaks.", "unstable_mode_per_cm": "112i", "that_mode_mostly_changes": ["Si2–N5"], "free_energy_at_25_C_kJ_per_mol": {"ωB97M-V": 54.5, "PBE0-D3(BJ)": 64.4, "r²SCAN-D4": 54.2, "LC-ωPBE-D3(BJ)": 69.7, "CCSD(T)": 54.7, "ωB97M-V in C-PCM": 71.1}, "energy_without_thermal_terms_by_ωB97M-V_kJ_per_mol": 12.3, "centre": "Si2", "centre's_charge": 1.81, "centre's_neighbours": [{"atoms": "Si2–N5", "group": "NH₃, which leaves", "length_ang": 2.626, "bond_order": 0.15, "charge": -0.85, "hydrogen_bonds_accepted": 0}, {"atoms": "Si2–N1", "group": "NH₂", "length_ang": 1.721, "bond_order": 0.8, "charge": -1.06, "hydrogen_bonds_accepted": 0, "angle_from_the_leaving_atom": 81}, {"atoms": "Si2–N3", "group": "NH₂", "length_ang": 1.72, "bond_order": 0.8, "charge": -1.06, "hydrogen_bonds_accepted": 0, "angle_from_the_leaving_atom": 80}, {"atoms": "Si2–N4", "group": "NH₂", "length_ang": 1.719, "bond_order": 0.8, "charge": -1.08, "hydrogen_bonds_accepted": 0, "angle_from_the_leaving_atom": 83}, {"atoms": "Si2–F6", "group": "F", "length_ang": 1.672, "bond_order": 0.53, "charge": -0.64, "hydrogen_bonds_accepted": 0, "angle_from_the_leaving_atom": 174}]}, {"point": "the products' complex", "molecules": "SiH₇N₃OF⁻ + NH₃", "free_energy_at_25_C_kJ_per_mol": {"ωB97M-V": -19.8, "PBE0-D3(BJ)": -9.1, "r²SCAN-D4": -22.2, "LC-ωPBE-D3(BJ)": -6.4, "CCSD(T)": -24.7, "ωB97M-V in C-PCM": -20.4}, "energy_without_thermal_terms_by_ωB97M-V_kJ_per_mol": -67.6, "centre": "Si2", "centre's_charge": 1.76, "centre's_neighbours": [{"atoms": "Si2–N5", "group": "NH₃, which leaves", "length_ang": 3.97, "bond_order": 0, "charge": -0.86, "hydrogen_bonds_accepted": 1}, {"atoms": "Si2–N1", "group": "NH₂", "length_ang": 1.765, "bond_order": 0.73, "charge": -1.07, "hydrogen_bonds_accepted": 0}, {"atoms": "Si2–N3", "group": "NH₂", "length_ang": 1.763, "bond_order": 0.73, "charge": -1.07, "hydrogen_bonds_accepted": 0}, {"atoms": "Si2–N4", "group": "NH₂", "length_ang": 1.761, "bond_order": 0.73, "charge": -1.06, "hydrogen_bonds_accepted": 0}, {"atoms": "Si2–F6", "group": "F", "length_ang": 1.81, "bond_order": 0.4, "charge": -0.71, "hydrogen_bonds_accepted": 0}, {"atoms": "Si2–O7", "group": "OH", "length_ang": 1.767, "bond_order": 0.56, "charge": -1.02, "hydrogen_bonds_accepted": 0}], "imaginary_modes_counted_as_real_per_cm": ["4i"]}], "barrier": {"at_25_C_kJ_per_mol": {"ωB97M-V": 54.5, "PBE0-D3(BJ)": 64.4, "r²SCAN-D4": 54.2, "LC-ωPBE-D3(BJ)": 69.7, "CCSD(T)": 54.7, "ωB97M-V in C-PCM": 71.1}, "range_over_the_methods_kJ_per_mol": 16.9, "that_range_as_percent_of_ωB97M-V's_barrier": 31, "by_ωB97M-V_it_runs": "from the separate reactants to saddle 3", "its_parts_by_ωB97M-V_kJ_per_mol": {"energy_in_a_vacuum": -21.3, "the_continuum": 33.6, "zero_point_energy": 4.8, "thermal_enthalpy": 2.7, "minus_T_times_entropy": 34.7}, "the_same_rise_by_the_structures'_B3LYP-D4_kJ_per_mol": 76.6}, "rates": [{"celsius": 25, "barrier_by_ωB97M-V_kJ_per_mol": 54.5, "log10_of_the_rate_per_second_with_1_mol_per_L_of_etchant": {"ωB97M-V": 3.2, "PBE0-D3(BJ)": 1.5, "r²SCAN-D4": 3.3, "LC-ωPBE-D3(BJ)": 0.6, "CCSD(T)": 3.2, "ωB97M-V in C-PCM": 0.3}, "log10_of_the_dilute_rate_constant_from_the_separate_reactants_by_ωB97M-V_L_per_mol_s": 3.2}, {"celsius": 80, "barrier_by_ωB97M-V_kJ_per_mol": 61.3, "log10_of_the_rate_per_second_with_1_mol_per_L_of_etchant": {"ωB97M-V": 3.8, "PBE0-D3(BJ)": 2.3, "r²SCAN-D4": 3.8, "LC-ωPBE-D3(BJ)": 1.6, "CCSD(T)": 3.8, "ωB97M-V in C-PCM": 1.3}}], "net_reaction": {"about": "That bond's reaction with the neutral reagent, between separate molecules in the continuum with no explicit water, each at 1 mol/L but for water, which is pure. Against eight measured equilibria, ωB97M-V's net reactions are 28 kJ/mol (109%) too favourable for the four in which HF replaces a borate's OH, and 6 (47%) off on average for the rest. Against the NBS tables (Wagman et al., J. Phys. Chem. Ref. Data 11, Suppl. 2, 1982), ωB97M-V in SMD hydrates a lone HF 14 kJ/mol (43%) too weakly, and a water 4 kJ/mol (16%) too strongly, which by itself makes the side with HF too high.", "smiles": "F + N[Si](N)(N)N >> N + N[Si](N)(N)F", "free_energy_at_25_C_kJ_per_mol": {"ωB97M-V": -97.4, "PBE0-D3(BJ)": -93.3, "r²SCAN-D4": -100.8, "LC-ωPBE-D3(BJ)": -94.6, "CCSD(T)": -95.3, "ωB97M-V in C-PCM": -98.0}, "energy_without_thermal_terms_by_ωB97M-V_kJ_per_mol": -91.0}, "starts_in_the_search": 10729, "series": ["Si–NH₂, with NH₂ or OH on the centre, in which what changes is the number of OH groups on the centre", "Si–NH₂, with NH₂ or F on the centre, in which what changes is the number of F groups on the centre", "Si–NH₂, with NH₂ or NHSiH₃ on the centre, in which what changes is the number of NHSiH₃ groups on the centre", "Si(NH₂)₃ bound to N, in which what changes is the group that leaves", "Si(NH₂)₃–NH₂ with each etchant"], "structures_ang": {"the separate cluster": ["N -1.198 -1.166 0.421", "Si 0.000 -0.001 -0.001", "N 0.064 1.573 0.702", "N -0.334 0.322 -1.661", "N 1.466 -0.730 0.536", "H -1.166 -1.616 1.333", "H -2.162 -1.032 0.125", "H -0.646 2.262 0.464", "H 0.356 1.682 1.670", "H -0.529 -0.448 -2.296", "H 0.169 1.063 -2.143", "H 2.333 -0.197 0.517", "H 1.647 -1.711 0.332"], "the reactants' complex": ["N -1.378 -1.306 0.312", "Si -0.751 0.245 -0.112", "N -2.153 1.143 -0.553", "N 0.192 0.655 1.293", "N 0.339 0.487 -1.413", "F 3.019 -0.634 -1.311", "O 2.472 -1.135 1.131", "H -2.036 -1.763 -0.315", "H -0.754 -1.995 0.727", "H -2.054 2.074 -0.952", "H -2.994 1.085 0.017", "H -0.256 0.540 2.201", "H 0.681 1.550 1.276", "H -0.026 0.460 -2.363", "H 1.295 0.104 -1.380", "H 2.718 -0.958 0.169", "H 1.688 -0.552 1.273"], "saddle 1": ["N 0.667 0.586 1.305", "Si 0.010 0.502 -0.309", "N 1.030 0.576 -1.725", "N -0.629 2.160 -0.388", "N -1.435 -0.469 -0.449", "F 0.905 -1.554 -0.193", "O 0.065 -2.967 1.755", "H 1.323 -0.140 1.580", "H 1.016 1.499 1.590", "H 1.696 -0.181 -1.846", "H 1.478 1.472 -1.910", "H -1.069 2.421 -1.270", "H -1.271 2.420 0.360", "H -1.334 -1.445 -0.712", "H -2.209 -0.043 -0.954", "H -0.628 -2.441 2.178", "H 0.384 -2.396 0.988"], "intermediate 1": ["N -1.360 -1.143 -0.029", "Si -0.502 0.299 0.508", "N -1.344 1.842 0.363", "N 1.047 0.242 1.349", "N 0.354 0.447 -1.145", "F -1.313 0.104 2.110", "O 1.871 -1.694 -1.670", "H 0.957 1.272 -1.196", "H -1.781 -1.748 0.671", "H -0.973 2.545 -0.271", "H -1.714 2.281 1.202", "H 1.072 -0.110 2.303", "H 1.869 -0.069 0.838", "H 1.283 -0.870 -1.460", "H -0.312 0.553 -1.913", "H 1.800 -2.252 -0.882", "H -0.952 -1.700 -0.776"], "saddle 2": ["N -1.350 -1.169 -0.001", "Si -0.506 0.271 0.547", "N -1.298 1.820 0.314", "N 1.047 0.201 1.368", "N 0.384 0.393 -1.141", "F -1.328 0.132 2.113", "O 1.821 -1.599 -1.694", "H 0.987 1.218 -1.188", "H -1.780 -1.771 0.695", "H -0.913 2.495 -0.341", "H -1.692 2.295 1.123", "H 1.072 -0.139 2.326", "H 1.869 -0.117 0.861", "H 1.115 -0.633 -1.412", "H -0.287 0.503 -1.906", "H 1.806 -2.171 -0.914", "H -0.948 -1.729 -0.749"], "intermediate 2": ["N -1.750 -0.934 1.075", "Si -0.362 0.083 0.768", "N 1.220 -0.542 1.176", "N -0.576 1.632 -0.016", "N -0.179 -0.754 -1.019", "F -0.523 0.804 2.344", "O 1.924 0.215 -2.444", "H -2.372 -0.684 1.838", "H -2.275 -1.354 0.313", "H 1.694 -0.139 1.980", "H 1.894 -0.754 0.445", "H -0.204 1.791 -0.950", "H -0.464 2.470 0.549", "H -1.012 -0.608 -1.596", "H 0.658 -0.367 -1.570", "H -0.055 -1.767 -0.947", "H 2.383 0.907 -1.947"], "saddle 3": ["N -1.723 -0.858 -1.177", "Si -0.355 0.186 -1.132", "N -0.428 1.774 -0.475", "N 1.180 -0.579 -1.011", "N -0.509 -0.385 1.427", "F -0.409 0.615 -2.748", "O 2.393 0.043 1.697", "H -2.153 -1.173 -0.314", "H -2.427 -0.683 -1.892", "H -0.226 1.938 0.506", "H -0.070 2.534 -1.051", "H 1.700 -0.446 -0.135", "H 1.236 -1.554 -1.301", "H -1.138 0.143 2.036", "H -0.718 -1.374 1.575", "H 3.190 0.050 2.246", "H 0.459 -0.230 1.749"], "the products' complex": ["N 0.977 -1.415 -0.222", "Si -0.672 -0.787 -0.191", "N -1.071 0.458 -1.374", "N -1.938 -1.504 0.800", "N 1.812 2.249 0.425", "F -1.073 -2.007 -1.466", "O -0.313 0.390 1.078", "H 1.818 2.410 -0.585", "H 1.141 -2.331 -0.631", "H -1.358 1.370 -1.026", "H -1.626 0.199 -2.185", "H -2.235 -2.454 0.594", "H -1.899 -1.355 1.805", "H 2.737 1.884 0.665", "H 1.739 3.169 0.866", "H 0.409 1.014 0.838", "H 1.552 -1.289 0.607"]}, "run_times": ["search by a learned potential (OrbMol-v2) plus a model of solvation, 3 runs (11 to 17 atoms): 122 to 931 s each on 16 vCPUs (AMD EPYC).", "convergence of saddles, with the descents to their ends, by B3LYP-D4 in C-PCM water, in PySCF, 4 runs (17 atoms): 162 to 330 s each on 4 vCPUs (AMD EPYC, Intel Xeon).", "relaxation of the lowest candidates by B3LYP-D4 in C-PCM water, in PySCF, 9 runs (2 to 17 atoms): 12 to 460 s each on 4 vCPUs (AMD EPYC, Intel Xeon).", "vibrations by B3LYP-D4 in C-PCM water, in PySCF, 7 runs (17 atoms): 125 to 247 s each on 16 vCPUs (AMD EPYC, Intel Xeon).", "def2-TZVPD single points in PySCF, in four functionals in SMD water, and in ωB97M-V also in C-PCM and a vacuum, 13 runs (2 to 17 atoms): 11 to 391 s each on 4 vCPUs (AMD EPYC, Intel Xeon).", "vibrations by B3LYP-D4 in C-PCM water, in PySCF, 5 runs (2 to 13 atoms): 7 to 189 s each on 4 vCPUs (AMD EPYC).", "search by a learned potential (OrbMol-v2) plus a model of solvation, 3 runs (2 to 4 atoms): 11 to 14 s each on 4 vCPUs (AMD EPYC)."]}